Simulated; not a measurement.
{"film": "amorphous Ga₂O₃", "defect": "one added H", "method": "Plane-wave PAW DFT in VASP 6.6.1, with the potentials In_d, Ga_d_GW, Zn, O and H, at 450 eV, in a periodic amorphous cell of about 72 metal atoms, made self-consistent at the one k-point (¼, ¼, ¼). Each run begins with a rough one in PBEsol, which in a charged cell gives a BRMIX warning, as it starts from neutral atoms. Every run is a single point at a structure that r²SCAN relaxed in our DFT code, in a cell that a learned potential had quenched. A defect's structure is a minimum from a search about one site. It needn't be the lowest there, nor its charge the stable one. The cell has one defect for about 100 O, and a uniform background cancels any charge. Its O are matched to the perfect film's by the least movement, which also names any vacant site, and a distance from the defect is from the nearest of that site and its H. r²SCAN and LAK are meta-GGAs, and HSE06 is a screened hybrid. A quadrupole coupling, as NMR sees it, is C_Q = eQV_zz/h, where V_zz is the largest principal value in size of the electric field gradient at the nucleus, with the atoms at rest and no spin. η is that tensor's asymmetry, from 0 to 1, and near 1 the sign of C_Q means little. Q is 2.85783 for ²H, −25.58 for ¹⁷O, 772 for ¹¹⁵In, 107 for ⁷¹Ga and 122 for ⁶⁷Zn, in mb (Pyykkö, Mol. Phys. 116, 1328, 2018), the last good to 8%. The cores are frozen, so their polarisation is left out. The atoms described are any H, any hydroxyl's O, the nearest metal to any H on metal and, where electrons are trapped, the nearby metal or pair of metals whose spheres gain most s electrons in r²SCAN. Beside an H, those must also match the metals that hold the electrons in our DFT code. If that leaves no O or no metal, the most changed one is added, which is that within 4 Å whose 1s level the defect moves most, up or down. In, Ga and Zn count as bonded to O within 2.65, 2.35 and 2.5 Å, and to H within 2.45, 2.2 and 2.25, and H to O within 1.3.", "film's_making": "The film is modelled by 8 cubic, periodic and stoichiometric cells of 180 atoms, with no surface and no hydrogen of their own. A learned potential cooled each from a melt, at 10 K/ps from 1,900 to 700 K, at no pressure. r²SCAN relaxed the cells to zero pressure, though a cube keeps a shear stress of about 1 GPa, and aged them: it put a vacancy (neutral, and +2) or a proton at each O, or a hydride beside each metal atom, relaxed, undid that and relaxed again, and kept any form that was over 0.04 eV lower with no O–O or metal–metal bond. A wider search can still find lower ones. A sputtered or ALD film isn't made so, and its structure may differ.", "known_errors": "Against PySCF's r²SCAN with all electrons in 11 small molecules, the gradients at In, Ga and Zn were on average 10 to 12% too small with the usual potentials, and 2 to 4% with semicore ones, which free the next s and p shells. With either they were about 4% too small at O, and 3% too large at H. In four cells of amorphous InGaZnO₄, semicore potentials raised In's by 10%, Ga's by 9% and Zn's by 4%. No value here is corrected for that. In five defects' cells with the usual potentials, a cutoff of 600 eV or four k-points moved an element's in r²SCAN by under 1% on average. No larger cell was tried, and no second code has repeated a film.", "lab_check": "Against seven measured couplings of Zn, Ga and O in crystalline oxides and hydroxides, r²SCAN's median miss was 20%, which misses our bar of 15%, LAK's 20% and HSE06's 18%. r²SCAN's were 20 to 26% too small at three Ga, 43% at the one Zn, and up to 17% too large at three O. With semicore potentials, which we tried afterwards, its median miss was 18%. We found none at In or H, or in a film.", "series": "Quadrupole couplings: added H atoms in amorphous Ga₂O₃", "cell": {"name": "cell 4, site 104, from a search of the whole cell", "atoms_with_no_defect": "Ga72 O108", "side_Å": 12.82, "film's_density_g/cm³": 5.26}, "charge": "−1", "hydrogen_is": "a hydroxyl", "atoms_within_4_Å_of_the_defect_or_described_below,_by_their_numbers_in_this_cell,_xyz_in_Å": "H 180: 0.00 0.00 0.00; O 156: -0.29 -0.91 0.31; O 86: 0.91 1.22 -0.54; Ga 65: 2.10 0.02 -1.11; Ga 56: -2.03 -1.50 0.17; Ga 32: 0.37 -2.62 -0.51; O 155: 2.48 -0.43 0.98; O 104: 1.65 -1.71 -1.57; O 148: -1.22 -2.50 -1.67; O 157: -1.38 -0.16 -2.95; Ga 37: 0.76 2.94 -1.20; Ga 46: -2.06 0.97 2.36; Ga 35: 2.33 0.89 2.23; O 134: -2.94 -0.57 1.52; O 146: -0.74 2.42 -2.28; Ga 64: -0.43 -0.49 3.35; O 97: -2.55 2.16 0.99; Ga 71: -0.08 1.08 -3.40; O 99: -1.42 -3.24 0.63; O 160: -3.35 -0.86 -1.03; O 159: 1.68 0.60 -3.15; O 117: 1.32 -3.24 1.09; O 162: 1.69 2.64 2.23; Ga 63: -3.03 0.33 -2.35; O 168: 0.04 3.87 0.32; O 84: 1.32 0.27 3.69; Ga 54: 2.87 -2.19 1.59", "about_this_form": ["Unlike most, this form came from a search of the whole cell, and its H lies within 3.5 Å of the site.", "Its H is bonded as at charge +1, and metals nearby trap the two further electrons. Except in Ga-rich films with no In, such forms nearly always lie over their site's form at +1 in HSE06, even with the Fermi level at the conduction edge.", "The film doesn't go back once this defect is undone, so its changes include a lasting rearrangement."], "nuclei": [{"nucleus": "²H of atom 180", "is": "a hydroxyl's H", "neighbours_(and_how_many_O_each_metal_has)": "nearest O at 1.003 and 1.61 Å; its O has Ga at 1.85 Å (5 O), Ga at 2.01 Å (6 O)", "C_Q_MHz": {"r²SCAN": 0.18, "LAK": 0.178, "HSE06": 0.18}, "η": {"r²SCAN": 0.13, "LAK": 0.14, "HSE06": 0.13}}, {"nucleus": "¹⁷O of atom 156", "is": "a hydroxyl's O", "neighbours_(and_how_many_O_each_metal_has)": "Ga at 1.85 Å (5 O), Ga at 2.01 Å (6 O); H at 1.003 Å", "from_the_defect_Å": 1.0, "in_the_perfect_film": "Ga at 1.87 Å (4 O), Ga at 1.90 Å (5 O), Ga at 1.91 Å (5 O)", "moved_from_there_Å": 2.02, "in_the_perfect_film_in_r²SCAN": {"C_Q_MHz": 5.91, "η": 0.28}, "C_Q_MHz": {"r²SCAN": 5.27, "LAK": 5.16, "HSE06": 5.38}, "η": {"r²SCAN": 0.9, "LAK": 0.99, "HSE06": 0.9}}, {"nucleus": "⁷¹Ga of atom 64", "is": "a metal with a share of the trapped electrons", "neighbours": "O at 1.88, 1.94 and 1.94 Å; nearest metal Ga at 2.41 Å", "from_the_defect_Å": 3.41, "in_the_perfect_film": "O at 1.86, 1.91, 1.92, 2.02 and 2.04 Å; nearest metal Ga at 2.92 Å", "moved_from_there_Å": 0.74, "s_electrons_gained_in_r²SCAN": 0.16, "in_the_perfect_film_in_r²SCAN": {"C_Q_MHz": -16.9, "η": 0.63}, "C_Q_MHz": {"r²SCAN": 26.1, "LAK": 27.1, "HSE06": 27.1}, "η": {"r²SCAN": 0.76, "LAK": 0.82, "HSE06": 0.78}}, {"nucleus": "⁷¹Ga of atom 46", "is": "a metal with a share of the trapped electrons", "neighbours": "O at 1.88, 1.97, 1.97 and 2.19 Å; nearest metal Ga at 2.41 Å", "from_the_defect_Å": 3.28, "in_the_perfect_film": "O at 1.85, 1.90, 1.94, 1.96 and 2.09 Å; nearest metal Ga at 2.91 Å", "moved_from_there_Å": 0.19, "s_electrons_gained_in_r²SCAN": 0.13, "in_the_perfect_film_in_r²SCAN": {"C_Q_MHz": -9.1, "η": 0.96}, "C_Q_MHz": {"r²SCAN": -27.3, "LAK": -28.9, "HSE06": -28.6}, "η": {"r²SCAN": 0.37, "LAK": 0.36, "HSE06": 0.37}}], "other_atoms_within_4_Å": {"columns": "the atom (and its neighbours), its distance from the defect in Å, C_Q in MHz in the perfect film in r²SCAN, the same here in r²SCAN, LAK and HSE06, and η here in r²SCAN", "rows": ["O 86 (Ga2, was Ga3) 1.61 4.85 4.81 4.55 4.95 0.84", "Ga 65 (5 O) 2.37 -17.6 28.5 28.9 29.4 0.82", "Ga 56 (5 O) 2.53 17.1 -16.7 -16.7 -17.4 0.27", "Ga 32 (6 O, was 5 O) 2.70 17.1 -6.0 -6.0 -6.1 0.59", "O 155 (Ga3) 2.70 -4.57 6.12 5.80 6.27 0.53", "O 104 (Ga3) 2.85 7.18 6.34 6.00 6.53 0.11", "O 148 (Ga4, was Ga3) 3.25 4.90 3.38 3.28 3.44 0.63", "O 157 (Ga3) 3.26 6.00 5.90 5.50 6.11 0.32", "Ga 37 (5 O) 3.26 16.3 11.3 11.2 11.5 0.45", "Ga 35 (4 O) 3.34 15.1 -19.1 -19.2 -20.1 0.07", "O 134 (Ga3) 3.35 5.78 -4.01 -3.85 -4.15 0.91", "O 146 (Ga3) 3.40 6.26 6.09 5.77 6.23 0.37", "O 97 (Ga3) 3.48 4.88 4.73 4.35 5.02 0.37", "Ga 71 (4 O) 3.57 10.4 -13.3 -13.4 -13.9 0.39", "O 99 (Ga4) 3.60 -1.84 3.31 3.11 3.38 0.47", "O 160 (Ga3) 3.61 5.13 5.37 5.06 5.57 0.38", "O 159 (Ga3) 3.62 6.71 6.64 6.30 6.80 0.44", "O 117 (Ga4) 3.67 2.67 1.83 1.76 1.91 0.99", "O 162 (Ga3) 3.84 5.79 6.74 6.41 6.93 0.32", "Ga 63 (4 O) 3.85 9.8 13.2 13.2 13.7 0.66", "O 168 (Ga3) 3.89 6.29 6.56 6.16 6.76 0.37", "O 84 (Ga3, was Ga4) 3.93 -3.07 3.92 3.72 4.04 0.20", "Ga 54 (5 O) 3.95 -3.3 -15.8 -16.1 -16.3 0.42"]}, "run_times": ["r²SCAN ground state, with core levels and field gradients, in VASP, 2 runs (180 to 181 atoms): 483 to 538 s each on 16 vCPUs (Intel Xeon).", "LAK ground state, with core levels and field gradients, in VASP (181 atoms): 671 s on 16 vCPUs (AMD EPYC).", "HSE06 ground state, with core levels and field gradients, in VASP (181 atoms): 4,058 s on 16 vCPUs (AMD EPYC)."]}